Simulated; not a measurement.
{"series": "Wet etching by HF, with no further water molecules: MH–H with two M′H₃ groups", "what_changes": "the elements M and M′", "about": "These values are gathered from the members' own records, and the series may have further members that aren't given here. A pair of members is compared in the methods that have both. The methods disagree on it if two put it in opposite orders, each by more than any stated margin, and it's otherwise too close to tell if one is within that margin. Signs are counted likewise. A percentage is null where the mean size is within the margin. Agreement between methods doesn't show that they're right.", "quantities": [{"quantity": "the free-energy barrier at 25 °C, in kJ/mol, as the largest rise from the separate reactants, their complex or an intermediate", "methods_and_checks": ["Each cluster is a free molecule, whose name gives the bond that breaks after a dash, or as atoms 1 and 2 of its SMILES, and one step's rate isn't a film's etch rate. The functionals' values are def2-TZVPD single points by PySCF 2.15.1, in SMD water unless another continuum is named, on B3LYP-D4's structures, which a learned potential proposed, and with B3LYP-D4's vibrations. Any CCSD(T) is Psi4 1.11's DLPNO, with MP2's correction to the basis limit and ωB97M-V's solvation. The separate reactants are the cluster alone, and the etchant with its waters, each at 1 mol/L but for water, which is pure. Every method's barrier is along the path whose top is the lowest found by ωB97M-V, though it may start from a minimum beside that path, and every method's highest free energy is on that same path, which needn't be the lowest by the other methods. These calculations missed their check against measurements. ωB97M-V's barriers are 13 kJ/mol (17%) off on average for molecules in water, and order 49 of 53 clearly different pairs rightly, but its differences are about as far off as the measured ones are large. Against films' etch rates it's 27 kJ/mol (30%) off for Si, Ge and their compounds, and 44 (54%) too low for metals' oxides. It orders only 24 of 35 clear pairs of films rightly, and wrongly makes nitride faster than silica in dilute HF, and Ge slower than Si in H₂O₂."], "members": [{"member": "SiH(SiH₃)₂–H", "note": "Direct.", "ωB97M-V": 169.2, "PBE0-D3(BJ)": 168.7, "r²SCAN-D4": 157.4, "LC-ωPBE-D3(BJ)": 171.4, "CCSD(T)": 183.0, "ωB97M-V in C-PCM": 172.4}, {"member": "GeH(GeH₃)₂–H", "note": "Direct.", "ωB97M-V": 169.2, "PBE0-D3(BJ)": 171.7, "r²SCAN-D4": 162.4, "LC-ωPBE-D3(BJ)": 176.6, "CCSD(T)": 188.3, "ωB97M-V in C-PCM": 183.3}], "agreement": {"margin": 4.0, "all methods": {"on_each_member's_sign": {"agree": 2, "disagree": 0}, "on_each_pair's_order": {"agree": 0, "disagree": 0, "too_close_to_tell": 1}}, "PBE0-D3(BJ) against ωB97M-V": {"on_each_member's_sign": {"agree": 2, "disagree": 0}, "on_each_pair's_order": {"agree": 0, "disagree": 0, "too_close_to_tell": 1}, "mean_difference": 1.0, "mean_absolute_difference_as_percent_of_the_mean_size": 0.9, "mean_absolute_difference_in_changes_between_members_as_percent_of_their_mean_size": null}, "r²SCAN-D4 against ωB97M-V": {"on_each_member's_sign": {"agree": 2, "disagree": 0}, "on_each_pair's_order": {"agree": 0, "disagree": 0, "too_close_to_tell": 1}, "mean_difference": -9.3, "mean_absolute_difference_as_percent_of_the_mean_size": 5.5, "mean_absolute_difference_in_changes_between_members_as_percent_of_their_mean_size": null}, "LC-ωPBE-D3(BJ) against ωB97M-V": {"on_each_member's_sign": {"agree": 2, "disagree": 0}, "on_each_pair's_order": {"agree": 0, "disagree": 0, "too_close_to_tell": 1}, "mean_difference": 4.8, "mean_absolute_difference_as_percent_of_the_mean_size": 2.8, "mean_absolute_difference_in_changes_between_members_as_percent_of_their_mean_size": null}, "CCSD(T) against ωB97M-V": {"on_each_member's_sign": {"agree": 2, "disagree": 0}, "on_each_pair's_order": {"agree": 0, "disagree": 0, "too_close_to_tell": 1}, "mean_difference": 16.5, "mean_absolute_difference_as_percent_of_the_mean_size": 9.7, "mean_absolute_difference_in_changes_between_members_as_percent_of_their_mean_size": null}, "ωB97M-V in C-PCM against ωB97M-V": {"on_each_member's_sign": {"agree": 2, "disagree": 0}, "on_each_pair's_order": {"agree": 0, "disagree": 0, "too_close_to_tell": 1}, "mean_difference": 8.65, "mean_absolute_difference_as_percent_of_the_mean_size": 5.1, "mean_absolute_difference_in_changes_between_members_as_percent_of_their_mean_size": null}}}, {"quantity": "the path's highest free energy above the separate reactants at 25 °C, in kJ/mol", "methods_and_checks": ["Each cluster is a free molecule, whose name gives the bond that breaks after a dash, or as atoms 1 and 2 of its SMILES, and one step's rate isn't a film's etch rate. The functionals' values are def2-TZVPD single points by PySCF 2.15.1, in SMD water unless another continuum is named, on B3LYP-D4's structures, which a learned potential proposed, and with B3LYP-D4's vibrations. Any CCSD(T) is Psi4 1.11's DLPNO, with MP2's correction to the basis limit and ωB97M-V's solvation. The separate reactants are the cluster alone, and the etchant with its waters, each at 1 mol/L but for water, which is pure. Every method's barrier is along the path whose top is the lowest found by ωB97M-V, though it may start from a minimum beside that path, and every method's highest free energy is on that same path, which needn't be the lowest by the other methods. These calculations missed their check against measurements. ωB97M-V's barriers are 13 kJ/mol (17%) off on average for molecules in water, and order 49 of 53 clearly different pairs rightly, but its differences are about as far off as the measured ones are large. Against films' etch rates it's 27 kJ/mol (30%) off for Si, Ge and their compounds, and 44 (54%) too low for metals' oxides. It orders only 24 of 35 clear pairs of films rightly, and wrongly makes nitride faster than silica in dilute HF, and Ge slower than Si in H₂O₂."], "members": [{"member": "SiH(SiH₃)₂–H", "ωB97M-V": 169.2, "PBE0-D3(BJ)": 168.7, "r²SCAN-D4": 157.4, "LC-ωPBE-D3(BJ)": 171.4, "CCSD(T)": 183.0, "ωB97M-V in C-PCM": 172.4}, {"member": "GeH(GeH₃)₂–H", "ωB97M-V": 169.2, "PBE0-D3(BJ)": 171.7, "r²SCAN-D4": 162.4, "LC-ωPBE-D3(BJ)": 176.6, "CCSD(T)": 188.3, "ωB97M-V in C-PCM": 183.3}], "agreement": {"margin": 4.0, "all methods": {"on_each_member's_sign": {"agree": 2, "disagree": 0}, "on_each_pair's_order": {"agree": 0, "disagree": 0, "too_close_to_tell": 1}}, "PBE0-D3(BJ) against ωB97M-V": {"on_each_member's_sign": {"agree": 2, "disagree": 0}, "on_each_pair's_order": {"agree": 0, "disagree": 0, "too_close_to_tell": 1}, "mean_difference": 1.0, "mean_absolute_difference_as_percent_of_the_mean_size": 0.9, "mean_absolute_difference_in_changes_between_members_as_percent_of_their_mean_size": null}, "r²SCAN-D4 against ωB97M-V": {"on_each_member's_sign": {"agree": 2, "disagree": 0}, "on_each_pair's_order": {"agree": 0, "disagree": 0, "too_close_to_tell": 1}, "mean_difference": -9.3, "mean_absolute_difference_as_percent_of_the_mean_size": 5.5, "mean_absolute_difference_in_changes_between_members_as_percent_of_their_mean_size": null}, "LC-ωPBE-D3(BJ) against ωB97M-V": {"on_each_member's_sign": {"agree": 2, "disagree": 0}, "on_each_pair's_order": {"agree": 0, "disagree": 0, "too_close_to_tell": 1}, "mean_difference": 4.8, "mean_absolute_difference_as_percent_of_the_mean_size": 2.8, "mean_absolute_difference_in_changes_between_members_as_percent_of_their_mean_size": null}, "CCSD(T) against ωB97M-V": {"on_each_member's_sign": {"agree": 2, "disagree": 0}, "on_each_pair's_order": {"agree": 0, "disagree": 0, "too_close_to_tell": 1}, "mean_difference": 16.5, "mean_absolute_difference_as_percent_of_the_mean_size": 9.7, "mean_absolute_difference_in_changes_between_members_as_percent_of_their_mean_size": null}, "ωB97M-V in C-PCM against ωB97M-V": {"on_each_member's_sign": {"agree": 2, "disagree": 0}, "on_each_pair's_order": {"agree": 0, "disagree": 0, "too_close_to_tell": 1}, "mean_difference": 8.65, "mean_absolute_difference_as_percent_of_the_mean_size": 5.1, "mean_absolute_difference_in_changes_between_members_as_percent_of_their_mean_size": null}}}, {"quantity": "the free energy of the whole reaction with the neutral reagent, between separate molecules with no explicit water at 25 °C, in kJ/mol", "methods_and_checks": ["Each cluster is a free molecule, whose name gives the bond that breaks after a dash, or as atoms 1 and 2 of its SMILES, and one step's rate isn't a film's etch rate. The functionals' values are def2-TZVPD single points by PySCF 2.15.1, in SMD water unless another continuum is named, on B3LYP-D4's structures, which a learned potential proposed, and with B3LYP-D4's vibrations. Any CCSD(T) is Psi4 1.11's DLPNO, with MP2's correction to the basis limit and ωB97M-V's solvation. The separate reactants are the cluster alone, and the etchant with its waters, each at 1 mol/L but for water, which is pure.", "Against eight measured equilibria, ωB97M-V's net reactions are 28 kJ/mol (109%) too favourable for the four in which HF replaces a borate's OH, and 6 (47%) off on average for the rest.", "Against the NBS tables (Wagman et al., J. Phys. Chem. Ref. Data 11, Suppl. 2, 1982), ωB97M-V in SMD hydrates a lone HF 14 kJ/mol (43%) too weakly, and a water 4 kJ/mol (16%) too strongly, which by itself makes the side with HF too high."], "members": [{"member": "SiH(SiH₃)₂–H", "ωB97M-V": -73.3, "PBE0-D3(BJ)": -63.7, "r²SCAN-D4": -78.0, "LC-ωPBE-D3(BJ)": -67.9, "CCSD(T)": -70.8, "ωB97M-V in C-PCM": -77.9}, {"member": "GeH(GeH₃)₂–H", "ωB97M-V": -27.2, "PBE0-D3(BJ)": -18.7, "r²SCAN-D4": -31.8, "LC-ωPBE-D3(BJ)": -21.8, "CCSD(T)": -19.0, "ωB97M-V in C-PCM": -24.4}], "agreement": {"margin": 4.0, "all methods": {"on_each_member's_sign": {"agree": 2, "disagree": 0}, "on_each_pair's_order": {"agree": 1, "disagree": 0}}, "PBE0-D3(BJ) against ωB97M-V": {"on_each_member's_sign": {"agree": 2, "disagree": 0}, "on_each_pair's_order": {"agree": 1, "disagree": 0}, "mean_difference": 9.05, "mean_absolute_difference_as_percent_of_the_mean_size": 18.0, "mean_absolute_difference_in_changes_between_members_as_percent_of_their_mean_size": 2.4}, "r²SCAN-D4 against ωB97M-V": {"on_each_member's_sign": {"agree": 2, "disagree": 0}, "on_each_pair's_order": {"agree": 1, "disagree": 0}, "mean_difference": -4.65, "mean_absolute_difference_as_percent_of_the_mean_size": 9.3, "mean_absolute_difference_in_changes_between_members_as_percent_of_their_mean_size": 0.2}, "LC-ωPBE-D3(BJ) against ωB97M-V": {"on_each_member's_sign": {"agree": 2, "disagree": 0}, "on_each_pair's_order": {"agree": 1, "disagree": 0}, "mean_difference": 5.4, "mean_absolute_difference_as_percent_of_the_mean_size": 10.7, "mean_absolute_difference_in_changes_between_members_as_percent_of_their_mean_size": 0.0}, "CCSD(T) against ωB97M-V": {"on_each_member's_sign": {"agree": 2, "disagree": 0}, "on_each_pair's_order": {"agree": 1, "disagree": 0}, "mean_difference": 5.35, "mean_absolute_difference_as_percent_of_the_mean_size": 10.6, "mean_absolute_difference_in_changes_between_members_as_percent_of_their_mean_size": 12.4}, "ωB97M-V in C-PCM against ωB97M-V": {"on_each_member's_sign": {"agree": 2, "disagree": 0}, "on_each_pair's_order": {"agree": 1, "disagree": 0}, "mean_difference": -0.9, "mean_absolute_difference_as_percent_of_the_mean_size": 7.4, "mean_absolute_difference_in_changes_between_members_as_percent_of_their_mean_size": 16.1}}}]}